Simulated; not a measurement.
{"formula": "Fr2FeSe2", "space_group": "Ibam", "property": "band gap", "method": {"name": "HSE06, without phonons or spin–orbit coupling, but for the values that name the coupling", "program": "dft", "known_error": "In our tests on 44 magnetic insulators of 3d metals, HSE06 missed the measured gap, mostly an edge of absorption, by 0.7 eV on average, and was usually too wide."}, "notes": ["The least direct gap is taken within one spin.", "HSE06's band edges were sought on its k-mesh, at points where the ground state's bands lie at or near their edges, and where its own levels pointed to a narrower gap. So a place that symmetry doesn't fix is usually taken from those bands, and is only rough.", "HSE06 can open a false gap in a magnetic chalcogenide, pnictide or intermetallic compound of V, Cr, Fe, Co or Ni that is really a metal, or make a real gap far too wide: in one of our tests three times the measured one.", "That is with the moments along c, and is only an estimate, since a magnet's band edges may be other states in the two methods.", "Coordinates of k are in the reciprocal axes of the conventional cell.", "The remaining notes are on the crystal's structure and ground state.", "Nearly all the compounds of Fr from which the hull is built are copies of like elements' compounds, so a missing competing phase is likelier than usual.", "r²SCAN+rVV10 can choose the wrong magnetic order, or give one to a crystal that really has none.", "r²SCAN puts the magnetic metals Cr, Fe and Co too low in energy beside many of their compounds, so this crystal's energy above the hull may be too high."], "caution": "Some of these results are doubtful; see the notes after them.", "structure": {"cell": {"a": 7.6, "b": 14.587, "c": 6.495}, "sites": [["Fr", "8j", 0.1653, 0.3491, 0], ["Fe", "4a", 0, 0, 0.25], ["Se", "8j", 0.1723, 0.0922, 0]], "relaxed_in": "r²SCAN+rVV10", "starting_structure": "a guess, made by putting other elements into another crystal's structure, with its cell estimated from like compounds, by learned potentials and a fit to DFT's volumes"}, "values": {"band_gap_eV": 2.33, "gap_type": "between opposite spins", "valence_top_at": "near k = (0.49, 0.5, 0.47)", "conduction_bottom_at": "Γ", "least_direct_gap_eV": 2.52, "least_direct_gap_at": "Γ", "band_gap_with_spin_orbit_eV": 2.33}, "ground_state": {"method": "r²SCAN+rVV10", "program": "dft", "energy_above_hull_meV_per_atom": 30, "band_gap_eV": 1.05, "band_gap_with_spin_orbit_eV": 1.05, "magnetic_order": "ferromagnetic", "kind_of_order_is_decided_in_this_method": false}, "notes_on_the_results": {"notes": ["The valence top is in the minority spin, and the conduction bottom in the other.", "HSE06's state is the lower of two that were found with the d or f orbitals filled differently, by 27 meV per atom.", "Spin–orbit coupling doesn't change the gap in r²SCAN+rVV10 on this structure, and so is taken not to change HSE06's.", "The remaining notes are on the crystal's structure and ground state.", "The magnetic order is undecided, since the lowest states are too close to rank with confidence.", "The gap depends on the order: in r²SCAN+rVV10 and on the same k-points, another state, with opposed spins and no net moment, has a gap that is 0.06 eV wider."]}, "run_times": {"this_property": ["HSE06 single point with band energies, 2 runs (10 atoms, 16 k-points, bands at 5 k-points, spin-polarised): 39 to 43 s each on 32 vCPUs (Intel Xeon).", "PBEsol+U single point, 2 runs (10 atoms, 9 k-points, spin-polarised): 93 s to 1.9 min each on 4 vCPUs (Intel Xeon).", "PBEsol+U search for the lowest filling of the orbitals (10 atoms, 9 k-points, spin-polarised, light settings): 3.1 min on 4 vCPUs (Intel Xeon).", "Together these used 70 vCPU-minutes."]}}